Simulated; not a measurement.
{"formula": "U2Ta6O19", "space_group": "Cmcm", "property": "orbital make-up of the electronic states", "method": {"name": "r²SCAN+U (U = 1 eV on uranium), with Löwdin's projections of the states", "program": "dft", "known_error": "We haven't tested it with a U on an f shell, and without a U another choice of orbitals often changes a share by 10 to 60% of itself, and typically moves a centre by 0.1 eV, or by 0.3 for an early metal's d and 0.7 for a metal's p."}, "notes": ["The DFT code projects the states on free atoms' orbitals, made orthogonal by Löwdin's method, and our own script averages over energy, so counts and shares are approximate.", "A shell's centre is the mean energy of the middle 80% of its filled states, over all its element's atoms, and its marks are the means around their 10% and 90% points. Its count includes its share of the bonds, so a formally empty shell has one too.", "What a shell has below the lowest energy that is counted, as in the 2s bands of N, O and F, is left out, so its count can be short.", "Energies are from the valence-band top, and states are counted down to −12 eV. A shell may have gaps between its marks, so its centre is a mean and needn't be a level. Weight in a distant band can pull a mark far out, and the centre too.", "The U lowers the filled states of the shell that it acts on and raises the empty ones, so these figures depend on its size.", "In reality the 5f states of U are much changed by spin–orbit coupling and by correlation, which are left out, so their figures are only a rough guide.", "The shares of the highest filled and the lowest empty state are means over any states that are degenerate with them. Those within 0.3 eV can differ, since a flatter band nearby can outweigh that state.", "The rest of the states lies in shells that aren't named, such as most elements' outer s, or in no orbital, as between the atoms. Most metals' empty p shells aren't projected on, so their neighbours' counts and shares take in part of that weight.", "The d shell of U is wide enough to take in part of the neighbours' states, so its weight in the filled states can be too high.", "These states are calculated without spin–orbit coupling, which would split Ta 5d.", "The remaining notes are on the crystal's structure and ground state.", "The ground state's moments on uranium are the spins alone, without the orbital moments that spin–orbit coupling brings. The real moments on uranium, and their order, may be quite different, or they may vanish.", "In our tests on UO₂, CeO₂ and CeF₃, the gap in r²SCAN+U was about 1 to 3 eV too narrow (against the measured gaps in Chen and Kaltsoyannis, J. Phys. Chem. C 126, 11426, 2022; Lukens et al., Chemical Science, 2023; and Itoh et al., Journal of Luminescence, 2009).", "With spin–orbit coupling a gap in r²SCAN+U is usually too narrow, so it needn't be nearer the real one than the gap without.", "r²SCAN+U can choose the wrong magnetic order, or give one to a crystal that really has none."], "caution": "The crystal's structure or ground state is in some doubt; see the notes after the results.", "values": {"filled_shells": {"U 6d": {"electrons_per_atom": 1.3, "centre_eV": -5.16, "lower_mark_eV": -6.8, "upper_mark_eV": -3.4}, "U 5f": {"electrons_per_atom": 2.7, "centre_eV": -1.06, "lower_mark_eV": -4.4, "upper_mark_eV": 0.0}, "Ta 5d": {"electrons_per_atom": 2.3, "centre_eV": -5.88, "lower_mark_eV": -7.5, "upper_mark_eV": -3.8}, "O 2p": {"electrons_per_atom": 4.8, "centre_eV": -4.47, "lower_mark_eV": -7.0, "upper_mark_eV": -2.7}}, "shares_within_0.3_eV_of_the_valence_band_top_percent": {"U 5f": 92, "O 2p": 6, "Ta 5d": 1, "the rest": 1}, "shares_within_0.3_eV_of_the_conduction_band_bottom_percent": {"Ta 5d": 58, "U 5f": 34, "O 2p": 5, "U 6d": 2, "the rest": 1}, "shares_of_the_highest_filled_state_percent": {"U 5f": 86, "O 2p": 11, "Ta 5d": 1, "the rest": 1}, "shares_of_the_lowest_empty_state_percent": {"Ta 5d": 64, "U 5f": 29, "O 2p": 4, "U 6d": 1, "the rest": 1}, "other_spins_edge_below_the_valence_band_top_eV": 2.19, "other_spins_edge_above_the_conduction_band_bottom_eV": 0.11, "top_and_bottom_have_opposite_spins": false}, "structure": {"cell": {"a": 10.651, "b": 6.525, "c": 19.944}, "sites": [["U", "8e", 0.1686, 0, 0], ["Ta", "8f", 0, 0.1682, 0.1558], ["Ta", "16h", 0.1804, 0.3219, 0.6555], ["O", "4c", 0, 0.1114, 0.25], ["O", "8f", 0, 0.1319, 0.0539], ["O", "8f", 0, 0.297, 0.6582], ["O", "8g", 0.2067, 0.6956, 0.25], ["O", "16h", 0.131, 0.3731, 0.1546], ["O", "16h", 0.1592, 0.0066, 0.6446], ["O", "16h", 0.1923, 0.3091, 0.5562]], "relaxed_in": "r²SCAN+U (U = 1 eV on uranium)", "starting_structure": "a measured one from the Crystallography Open Database"}, "ground_state": {"method": "r²SCAN+U", "program": "dft", "energy_above_hull_meV_per_atom": 0, "magnetic_order": "ferromagnetic", "kind_of_order_is_decided_in_this_method": false}, "notes_on_the_results": {"notes": ["The remaining notes are on the crystal's structure and ground state.", "The crystal's relaxation began in space group P6_3/mcm with 54 atoms in the primitive cell, and didn't keep that symmetry.", "One structure of this formula that might lie lower, U₂Ta₆O₁₉ (from the Materials Project, space group P6_3/mcm, with 54 atoms in its primitive cell), went uncalculated, so the energy above the hull may be too low.", "The magnetic order is undecided, since the lowest states are too close to rank with confidence.", "The electrons with a U may settle in several states, and this is the lowest that a search found in this cell. An order of f orbitals can distort a crystal far more here than it really does.", "The ground state's band edges weren't searched for again with spin–orbit coupling, so its gap with that may be too wide."]}, "run_times": {"this_property": ["r²SCAN+U single point with density of states (54 atoms, 75 k-points, 300-point k-mesh for the density of states, spin-polarised): 21 min on 16 vCPUs (AMD EPYC)."]}}